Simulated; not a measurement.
{"formula": "Na2MgAlF7", "space_group": "Imma", "property": "orbital make-up of the electronic states", "method": {"name": "r²SCAN, with Löwdin's projections of the states", "program": "our DFT code", "known_error": "In our tests on 61 crystals, our DFT code and VASP agreed within 0.05 eV on a centre and 1 point on a share nine times in ten, but another choice of orbitals often changes a share by 10 to 60% of itself, and typically moves a centre by 0.1 eV, or by 0.3 for an early metal's d and 0.7 for a metal's p."}, "notes": ["Our DFT code projects the states on free atoms' orbitals, made orthogonal by Löwdin's method, and our own script averages over energy, so counts and shares are approximate.", "A shell's centre is the mean energy of the middle 80% of its filled states, over all its element's atoms, and its marks are the means around their 10% and 90% points. Its count includes its share of the bonds, so a formally empty shell has one too.", "What a shell has below the lowest energy that is counted, as in the 2s bands of N, O and F, is left out, so its count can be short.", "Energies are from the valence-band top, and states are counted down to −12 eV. A shell may have gaps between its marks, so its centre is a mean and needn't be a level. Weight in a distant band can pull a mark far out, and the centre too.", "The shares of the highest filled and the lowest empty state are means over any states that are degenerate with them. Those within 0.3 eV can differ, since a flatter band nearby can outweigh that state.", "The remaining notes are on the crystal's structure and ground state.", "The gap of a halide in r²SCAN is typically 25 to 35% too narrow, by our tests."], "caution": "Some of these results are doubtful; see the notes after them.", "structure": {"cell": {"a": 7.027, "b": 9.977, "c": 7.299}, "sites": [["Na", "4a", 0, 0, 0], ["Na", "4c", 0.25, 0.25, 0.25], ["Mg", "4d", 0.25, 0.25, 0.75], ["Al", "4b", 0, 0, 0.5], ["F", "4e", 0, 0.25, 0.8638], ["F", "8h", 0, 0.0867, 0.2784], ["F", "16j", 0.186, 0.1125, 0.569]], "relaxed_in": "r²SCAN", "starting_structure": "a measured one from the Crystallography Open Database"}, "values": {"filled_shells": {"Al 3p": {"electrons_per_atom": 0.5, "centre_eV": -2.81, "lower_mark_eV": -3.5, "upper_mark_eV": -1.5}, "F 2p": {"electrons_per_atom": 5.8, "centre_eV": -1.39, "lower_mark_eV": -3.3, "upper_mark_eV": -0.2}}, "shares_within_0.3_eV_of_the_valence_band_top_percent": {"F 2p": 99, "the rest": 1}, "shares_within_0.3_eV_of_the_conduction_band_bottom_percent": {"F 2p": 1, "Al 3p": 1, "the rest": 98}, "shares_of_the_highest_filled_state_percent": {"F 2p": 100}, "shares_of_the_lowest_empty_state_percent": {"the rest": 100}}, "ground_state": {"method": "r²SCAN", "program": "our DFT code", "energy_above_hull_meV_per_atom": 0, "magnetic_order": "none"}, "notes_on_the_results": {"notes": ["The rest of the states lies in shells that aren't named, such as most elements' outer s, or in no orbital, as between the atoms. At the conduction-band bottom it is so large that the named shells are a poor description. Most metals' empty p shells aren't projected on, so their neighbours' counts and shares take in part of that weight."]}, "run_times": {"this_property": ["Our DFT code, r²SCAN single point with density of states (22 atoms, 5×5×5 k-mesh, 10×10×10 k-mesh for the density of states): 40 s on 16 vCPUs (AMD EPYC)."]}}